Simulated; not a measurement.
{"title": "The residual resistivity of amorphous W48N12O40", "composition, at.%": {"W": 47.9, "N": 12.1, "O": 40.0}, "series": ["The residual resistivity of amorphous W–N–O with W:N about 4:1", "The residual resistivity of amorphous W–N–O with about 40 at.% O"], "method": "The Kubo–Greenwood formula, summed by our own script on the levels and velocities of plane-wave PAW DFT in VASP 6.6.1, in r²SCAN, PBEsol and LDA, all on structures that PBEsol relaxed at 520 eV on 2×2×2 k-points. Each method has one self-consistent run on each cell, on 8 other inequivalent k-points, at 400 eV, with a Gaussian smearing of 0.1 eV and the PBE PAW datasets N, O and W. The runs have no spin, and no moments were tried. A periodic cell conducts perfectly by itself, so each one's conductivity, as a mean over directions, was summed with an added scattering rate η of 0.1 to 0.5 eV (a Lorentzian's half width), and fitted to 1/(ρ + aη) + cη. The result is the cells' mean ρ, and the extrapolation is our own. The atoms are at rest, so it leaves out phonons, as well as grain boundaries, surfaces, spin–orbit coupling and localisation beyond the cell.", "structures found by": "Three glasses of 140 atoms in a cube were quenched on the learned potential PET-MAD-XS, which has no spin, with every mass set to 40 u. Each random packing was held at 4200 K for 4 ps, cooled to 1260 K at a fixed volume, in 20 ps, and then further at zero pressure. The learned potential PET-MAD relaxed its atoms, and PBEsol then relaxed those and its volume. That is a far faster quench than any real one, and a deposited film may be less dense, differently ordered, partly crystalline or of several phases.", "our tests": "We haven't tested the size of the glass's cell, or the speed of its quench.", "lab check": "This method missed its lab check on glasses. r²SCAN (or PBEsol, for one with moments) was off by a factor of 1.5 on average, where our limit for passing is 1.35, against the measured resistivities of 14 amorphous alloys of transition metals with Si, Al or N. It was too low for 12 of them, and sevenfold too low for the richest in Si. It also put two of Ti with Si in the wrong order, among three pairs that differ only in composition. All were of two elements, only one had N, and none had Cu, Ru, Rh, Ir, B, C, O or two transition metals.", "doubts": ["Some of these results are doubtful; see the notes after them."], "results": {"r²SCAN": {"the residual resistivity, in µΩ·cm": 443, "the same from each cell alone, µΩ·cm": [400, 502, 428], "the same from η of 0.2 to 0.6 eV, µΩ·cm": 430, "states at the Fermi level, per eV and atom": 0.32}, "PBEsol": {"the residual resistivity, in µΩ·cm": 407, "the same from each cell alone, µΩ·cm": [378, 466, 377], "the same from η of 0.2 to 0.6 eV, µΩ·cm": 393, "states at the Fermi level, per eV and atom": 0.35}, "LDA": {"the residual resistivity, in µΩ·cm": 404, "the same from each cell alone, µΩ·cm": [376, 462, 372], "the same from η of 0.2 to 0.6 eV, µΩ·cm": 389, "states at the Fermi level, per eV and atom": 0.35}}, "the methods' range, as % of their mean": 9, "each element's rough share of the states at the Fermi level within the atoms' spheres, in r²SCAN, %": {"W": 89, "N": 2, "O": 9}, "the relaxed cells, in PBEsol": {"density, g/cm³": 12.2, "shortest and typical distance from an atom of the first element to the nearest of the second, Å": {"N–N": [2.52, 2.85], "N–O": [2.36, 2.62], "N–W": [1.78, 1.95], "O–O": [2.32, 2.54], "O–W": [1.72, 1.94], "W–W": [2.43, 2.6]}}, "the first cell": {"vectors, Å": [[12.147, 0.0, 0.0], [0.0, 12.147, 0.0], [0.0, 0.0, 12.147]], "atoms, Å": [["N", 9.81, 10.56, 4.81], ["N", 8.94, 0.34, 9.57], ["N", 1.77, 10.56, 2.32], ["N", 0.53, 8.69, 1.01], ["N", 1.69, 2.46, 11.72], ["N", 8.75, 3.86, 8.35], ["N", 11.8, 11.18, 1.05], ["N", 0.77, 0.47, 6.14], ["N", 3.38, 11.92, 6.99], ["N", 7.57, 8.83, 9.19], ["N", 11.25, 5.44, 3.96], ["N", 9.22, 6.5, 9.9], ["N", 10.36, 0.28, 2.9], ["N", 2.13, 4.23, 1.66], ["N", 12.11, 3.52, 8.64], ["N", 4.78, 0.65, 0.21], ["N", 6.56, 2.57, 5.83], ["O", 10.46, 2.43, 6.7], ["O", 0.26, 7.33, 11.16], ["O", 0.66, 6.14, 8.94], ["O", 6.0, 6.17, 9.59], ["O", 0.56, 3.64, 5.93], ["O", 4.86, 4.57, 3.06], ["O", 6.35, 11.16, 9.04], ["O", 1.84, 0.25, 3.95], ["O", 4.13, 11.5, 2.43], ["O", 3.47, 1.99, 2.25], ["O", 3.0, 7.08, 9.34], ["O", 6.14, 1.03, 2.5], ["O", 5.77, 7.82, 11.43], ["O", 2.0, 5.47, 11.48], ["O", 11.5, 4.83, 11.12], ["O", 3.93, 5.02, 5.71], ["O", 4.82, 7.25, 4.02], ["O", 7.87, 6.05, 12.08], ["O", 2.83, 2.8, 4.65], ["O", 3.93, 4.38, 9.75], ["O", 5.89, 11.62, 6.58], ["O", 10.1, 7.53, 0.85], ["O", 3.15, 7.04, 1.24], ["O", 2.15, 9.01, 11.11], ["O", 4.94, 5.4, 0.15], ["O", 6.21, 1.64, 8.33], ["O", 10.63, 1.63, 0.57], ["O", 2.24, 4.75, 7.81], ["O", 2.11, 8.2, 4.43], ["O", 4.66, 9.14, 1.5], ["O", 0.69, 1.34, 2.15], ["O", 7.5, 4.41, 2.6], ["O", 6.71, 10.48, 2.26], ["O", 8.39, 1.28, 7.42], ["O", 2.21, 5.44, 3.85], ["O", 5.69, 9.15, 7.15], ["O", 4.52, 0.7, 4.75], ["O", 5.34, 10.01, 4.39], ["O", 7.46, 11.46, 4.47], ["O", 10.71, 9.23, 11.15], ["O", 6.82, 1.28, 10.78], ["O", 3.26, 7.5, 6.54], ["O", 7.85, 0.05, 0.66], ["O", 6.32, 6.26, 6.79], ["O", 6.2, 3.23, 0.5], ["O", 8.11, 8.5, 11.75], ["O", 4.24, 1.72, 10.1], ["O", 8.91, 2.77, 10.85], ["O", 6.61, 3.64, 9.74], ["O", 8.79, 1.43, 4.99], ["O", 8.16, 2.1, 1.79], ["O", 10.13, 3.28, 3.52], ["O", 6.12, 10.61, 11.66], ["O", 4.12, 9.22, 9.19], ["O", 0.68, 6.62, 6.19], ["O", 11.76, 3.97, 1.59], ["W", 3.28, 3.63, 2.96], ["W", 4.63, 10.75, 8.01], ["W", 10.61, 4.14, 5.51], ["W", 9.67, 8.46, 9.15], ["W", 0.54, 2.31, 10.01], ["W", 8.38, 7.86, 4.24], ["W", 4.32, 10.84, 0.42], ["W", 11.13, 6.34, 10.08], ["W", 7.43, 7.95, 7.36], ["W", 8.08, 5.76, 5.74], ["W", 9.59, 9.0, 6.35], ["W", 0.74, 4.08, 0.09], ["W", 10.89, 6.78, 5.48], ["W", 9.55, 5.75, 7.86], ["W", 5.04, 7.25, 0.83], ["W", 4.87, 3.07, 8.64], ["W", 9.79, 11.81, 0.91], ["W", 8.93, 11.73, 6.19], ["W", 0.73, 2.06, 7.33], ["W", 11.11, 10.45, 7.96], ["W", 5.6, 11.81, 3.56], ["W", 11.63, 11.23, 5.62], ["W", 6.91, 9.94, 5.81], ["W", 3.04, 3.35, 6.61], ["W", 10.62, 6.91, 2.62], ["W", 6.61, 5.14, 0.95], ["W", 5.23, 1.36, 6.6], ["W", 5.26, 12.05, 10.47], ["W", 8.12, 7.57, 1.45], ["W", 10.92, 9.14, 3.89], ["W", 0.09, 4.94, 7.39], ["W", 10.72, 9.45, 1.24], ["W", 11.95, 7.77, 7.87], ["W", 0.37, 9.1, 10.06], ["W", 0.37, 0.8, 0.25], ["W", 1.34, 6.92, 0.78], ["W", 2.64, 0.93, 5.61], ["W", 0.59, 11.85, 9.83], ["W", 1.07, 8.88, 2.89], ["W", 2.41, 0.24, 1.98], ["W", 9.08, 5.14, 3.51], ["W", 3.27, 6.66, 4.9], ["W", 6.38, 6.05, 3.28], ["W", 8.27, 10.67, 8.63], ["W", 2.72, 8.59, 7.97], ["W", 6.99, 5.03, 8.36], ["W", 9.25, 1.71, 3.19], ["W", 8.53, 10.19, 3.19], ["W", 0.66, 5.32, 2.56], ["W", 8.43, 3.13, 6.47], ["W", 10.17, 10.96, 10.38], ["W", 1.67, 10.94, 7.51], ["W", 0.13, 11.66, 3.05], ["W", 5.64, 4.18, 6.38], ["W", 2.93, 10.58, 10.12], ["W", 2.85, 0.85, 11.4], ["W", 7.95, 2.17, 9.26], ["W", 0.71, 9.0, 5.85], ["W", 6.0, 8.66, 2.97], ["W", 2.98, 1.14, 8.54], ["W", 10.31, 0.9, 8.1], ["W", 1.48, 10.44, 0.2], ["W", 7.85, 10.15, 0.56], ["W", 10.28, 1.42, 10.81], ["W", 2.47, 5.42, 9.63], ["W", 6.53, 1.46, 0.58], ["W", 7.38, 7.25, 10.28]]}, "notes_on_the_results": {"doubts": ["Above about 300 µΩ·cm, localisation and the functionals' too small gaps matter, so the true value may be far higher."]}, "run_times": ["melting and quenching, on the learned potential PET-MAD-XS, 3 runs (140 atoms): 1,177 to 1,198 s each on 4 vCPUs (AMD EPYC).", "relaxations with the learned potential PET-MAD, and not DFT, 3 runs (140 atoms): 63 to 102 s each on 4 vCPUs (AMD EPYC).", "PBEsol relaxation, in VASP, 6 runs (140 atoms): 1,420 to 2,566 s each on 32 vCPUs (AMD EPYC, Intel Xeon).", "r²SCAN single point with optical matrix elements, in VASP, 3 runs (140 atoms): 586 to 1,277 s each on 32 vCPUs (AMD EPYC).", "PBEsol single point with optical matrix elements, in VASP, 3 runs (140 atoms): 555 to 823 s each on 32 vCPUs (AMD EPYC).", "LDA single point with optical matrix elements, in VASP, 3 runs (140 atoms): 482 to 637 s each on 32 vCPUs (AMD EPYC, Intel Xeon)."]}